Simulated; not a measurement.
{"formula": "C8H8O", "space_group": "P2_1/c", "property": "relaxed structure and formation energy", "method": {"name": "r²SCAN+rVV10", "program": "dft", "known_error": "On molecular and organic crystals with hydrogen in our tests, none with a Hubbard U, it put 14 formation energies 0.1 eV per atom below their measured enthalpies, and made volumes 5% too small, on average. Its competing phases and elements may have used any of our builds. Put on one zero, their energies agreed within 0.13 meV per atom in nine of ten, but about one magnetic run in fifty ended in another state."}, "notes": ["A learned potential took the relaxation's first steps, and DFT finished it. No distortion of lower symmetry was looked for, except any that an order of spins or orbitals brings, so the crystal may be unstable against one.", "The hull is built from a list of measured and predicted phases of these elements, in the same method. Most of those were relaxed by a learned potential and then loosely by DFT, which in a few left the potential's cell as it was.", "The formation energy leaves out zero-point energy, which matters with so much hydrogen.", "The cohesive energy is relative to free atoms, and not to free molecules.", "An organic compound can lie far above the hull and still keep, since its bonds change only over high barriers.", "The groups are judged by their atoms' distances, and leave out bonds to metals.", "A label such as C1 counts that element's sites, in the structure's order.", "The formation energy is relative to graphite, H₂ molecules and O₂ molecules.", "Our list of phases has no other structure of this formula, so none was compared.", "In a crystal of molecules, the gap in r²SCAN+rVV10 was typically 35 to 45% narrower than by G₀W₀ in our tests."], "structure": {"cell": {"a": 8.498, "b": 8.535, "c": 9.062, "beta": 110.51}, "sites": [["C", "4e", 0.0465, 0.1792, 0.1262], ["C", "4e", 0.113, 0.0517, 0.2255], ["C", "4e", 0.1375, 0.7013, 0.4547], ["C", "4e", 0.1556, 0.2087, 0.6027], ["C", "4e", 0.2562, 0.5897, 0.4198], ["C", "4e", 0.2857, 0.0366, 0.2992], ["C", "4e", 0.3276, 0.224, 0.677], ["C", "4e", 0.3934, 0.1485, 0.2753], ["H", "4e", 0.0301, 0.5355, 0.7457], ["H", "4e", 0.1036, 0.1092, 0.5271], ["H", "4e", 0.2301, 0.0315, 0.9428], ["H", "4e", 0.2402, 0.5972, 0.2948], ["H", "4e", 0.3354, 0.5623, 0.8767], ["H", "4e", 0.385, 0.6191, 0.4917], ["H", "4e", 0.4111, 0.1361, 0.6589], ["H", "4e", 0.4715, 0.6384, 0.1667], ["O", "4e", 0.1897, 0.6878, 0.0445]], "relaxed_in": "r²SCAN+rVV10", "before_relaxation": {"source": "a measured one from the Crystallography Open Database", "space_group": "P2_1/c", "cell": {"a": 8.558, "b": 8.678, "c": 9.382, "beta": 110.44}, "sites": [["C", "4e", 0.0449, 0.1815, 0.1255], ["C", "4e", 0.1108, 0.0589, 0.2232], ["C", "4e", 0.1386, 0.7025, 0.4524], ["C", "4e", 0.152, 0.2103, 0.5996], ["C", "4e", 0.2557, 0.5934, 0.4168], ["C", "4e", 0.2826, 0.0445, 0.2944], ["C", "4e", 0.3228, 0.225, 0.6714], ["C", "4e", 0.3881, 0.153, 0.2687], ["H", "4e", 0.036, 0.525, 0.74], ["H", "4e", 0.103, 0.123, 0.531], ["H", "4e", 0.236, 0.014, 0.938], ["H", "4e", 0.242, 0.604, 0.305], ["H", "4e", 0.331, 0.544, 0.864], ["H", "4e", 0.373, 0.619, 0.479], ["H", "4e", 0.397, 0.145, 0.649], ["H", "4e", 0.487, 0.636, 0.18], ["O", "4e", 0.1909, 0.6912, 0.0409]]}}, "values": {"formation_energy_eV_per_atom": -0.143, "energy_above_hull_meV_per_atom": 159, "cohesive_energy_eV_per_atom": 5.04, "band_gap_eV": 3.2, "gap_is_direct": true, "least_direct_gap_eV": 3.2, "density_g_per_cm3": 1.3, "volume_Å3_per_atom": 9.05, "magnetic_order": "none", "covalent_groups_of_non_metals_per_formula_unit": {"C8H8O": 1}, "dimensions_of_bonding": 0, "is_polar": false, "nearest_neighbours_Å": {"C–H": 1.08, "C–O": 1.23, "C–C": 1.39}, "neighbours": {"C1": "3 C (2 at 1.40 and 1 at 1.49 Å)", "C2, C4, C6, C7 and C8": "1 H at 1.08 to 1.09 Å and 2 C at 1.39 to 1.40 Å (C–C–C 120°)", "C3": "1 O at 1.23 Å and 2 C at 1.49 and 1.50 Å", "C5": "3 H at 1.09 Å and 1 C at 1.50 Å", "H1, H2, H3, H4, H5, H6, H7 and H8": "1 C at 1.08 to 1.09 Å", "O": "1 C at 1.23 Å"}, "lowest_mixture_of_other_formulas": [{"formula": "CH4", "space_group": "I-43m", "share_of_atoms": 0.441, "formation_energy_eV_per_atom": -0.258, "structure_is_from": "the Materials Project"}, {"formula": "C", "share_of_atoms": 0.382}, {"formula": "H2O", "space_group": "R-3", "share_of_atoms": 0.176, "formation_energy_eV_per_atom": -1.067, "structure_is_from": "the Materials Project"}], "energy_above_that_mixture_meV_per_atom": 159}, "measured": ["Measured at an unlisted temperature: a = 8.558 Å, b = 8.678 Å, c = 9.382 Å and β = 110.44° (Tanimoto et al., Acta Crystallographica B, 1973; COD 5000166). The relaxed volume is 5.7% smaller. In the measured cell, the relaxed fractional coordinates put every atom but H within 0.09 Å of its measured place, and every H within 0.20 Å. A measured place of H is often rough, above all where it was found with X-rays, which hardly see H and put it too near the atom that it is bonded to."], "notes_on_the_results": {"notes": ["Its volume ends 6% smaller than in the measured structure from which it began. The calculation leaves out thermal and zero-point expansion.", "The strongest bonds, judged by their lengths, form separate C₈H₈O groups, and the shortest contact between those is H–O at 2.29 Å. Between atoms other than H it is C–O at 3.25 Å.", "No moments survive from a start with parallel spins.", "The band gap is direct, at Γ. The valence bands are as high at a point near k = (0.22, 0, −0.31), to within 0.01 eV. Here k is in the reciprocal axes of the conventional cell."]}, "run_times": {"relaxation_and_ground_state": ["The learned potential PET-MAD, first guess at the structure, which DFT may not use (68 atoms): 21 s on 4 vCPUs (Intel Xeon).", "r²SCAN+rVV10 single point (68 atoms, 16 k-points, spin-polarised): 11 s on 16 vCPUs (AMD EPYC).", "r²SCAN+rVV10 relaxation, 3 runs (68 atoms): from 9 s (16 k-points, 2 steps) to 27 s (16 k-points, 13 steps) on 16 vCPUs (AMD EPYC), summing to 53 s.", "r²SCAN+rVV10 single point with band energies, 2 runs (68 atoms, 16 k-points): 11 s (bands at 21 k-points) and 22 s (bands at 76 k-points) on 16 vCPUs (AMD EPYC).", "Together these used 27 vCPU-minutes."]}}